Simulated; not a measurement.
{"formula": "Dy5Tl3", "space_group": "I4/mcm", "property": "relaxed structure and formation energy", "method": {"name": "r²SCAN", "program": "our DFT code", "known_error": "On compounds of trivalent lanthanides with 4f in the core in our tests, it missed measured volumes by 1.5% and five formation enthalpies by 0.1 eV per atom on average. Its competing phases and elements may have used any of our builds. Put on one zero, their energies agreed within 0.13 meV per atom in nine of ten, but about one magnetic run in fifty ended in another state."}, "notes": ["A learned potential took the relaxation's first steps, and DFT finished it. No distortion of lower symmetry was looked for, except any that an order of spins or orbitals brings, so the crystal may be unstable against one.", "The values with spin–orbit coupling rest on a further run, with no atom moved. All the others leave it out. In our tests on six compounds, our DFT code and VASP differed by 0.01 eV per atom on average in the coupling's effect on the formation energy. The coupling's change in the states at the Fermi level is from a coarse mesh of k-points, which in our tests left it up to 0.06 per eV per atom off.", "The hull is built from a list of measured and predicted phases of these elements, in the same method. Most of those were relaxed by a learned potential and then loosely by DFT, which in a few left the potential's cell as it was.", "The states at the Fermi level are averaged over about 0.1 eV.", "A label such as Dy1 counts that element's sites, in the structure's order.", "Dy is calculated as trivalent, with its 4f electrons held in the core, so their moment and levels are left out. Its PAW file is pslibrary's, regenerated with an added f projector that was set by agreement with VASP.", "Its values with spin–orbit coupling are our DFT code's without it, plus the changes that VASP finds in r²SCAN, since our DFT code can't add it with our PAW files that hold 4f electrons in the core."], "caution": "Some of these results are doubtful; see the notes after them.", "values": {"formation_energy_eV_per_atom": -0.418, "energy_above_hull_meV_per_atom": 31, "band_gap_eV": 0.0, "states_at_fermi_level_per_eV_per_atom": 0.54, "unenhanced_sommerfeld_coefficient_mJ_per_K2_per_mol_of_atoms": 1.28, "density_g_per_cm3": 10.33, "volume_Å3_per_atom": 28.63, "magnetic_order_without_4f_moments": "none", "formation_energy_with_spin_orbit_eV_per_atom": -0.455, "band_gap_with_spin_orbit_eV": 0.0, "states_at_fermi_level_with_spin_orbit_per_eV_per_atom": 0.56, "dimensions_of_bonding": 3, "is_polar": false, "nearest_neighbours_Å": {"Tl–Tl": 3.05, "Dy–Tl": 3.12}, "neighbours": {"Dy1": "6 Tl (4 at 3.12 and 2 at 3.57 Å) and 8 Dy at 3.70 Å", "Dy2": "5 Tl (1 at 3.16, 2 at 3.21 and 2 at 3.32 Å) and 6 Dy at 3.47 to 3.84 Å", "Tl1": "10 Dy (8 at 3.32 and 2 at 3.57 Å)", "Tl2": "1 Tl at 3.05 Å and 8 Dy (2 at 3.12, 2 at 3.16 and 4 at 3.21 Å)"}, "lowest_mixture_of_other_formulas": [{"formula": "Dy3Tl2", "space_group": "I4/mcm", "share_of_atoms": 0.938, "formation_energy_eV_per_atom": -0.479, "structure_is_by_analogy": true}, {"formula": "Dy", "share_of_atoms": 0.062}], "energy_above_that_mixture_meV_per_atom": 31}, "structure": {"cell": {"a": 8.013, "c": 14.272}, "sites": [["Dy", "4c", 0, 0, 0], ["Dy", "16l", 0.1615, 0.6615, 0.1508], ["Tl", "4a", 0, 0, 0.25], ["Tl", "8h", 0.3656, 0.8656, 0]], "relaxed_in": "r²SCAN", "before_relaxation": {"source": "a calculated one from the Materials Project", "space_group": "I4/mcm", "cell": {"a": 8.049, "c": 14.459}, "sites": [["Dy", "4c", 0, 0, 0], ["Dy", "16l", 0.1617, 0.6617, 0.151], ["Tl", "4a", 0, 0, 0.25], ["Tl", "8h", 0.3657, 0.8657, 0]]}}, "notes_on_the_results": {"notes": ["The formation energy is relative to hcp Dy (with weak ferromagnetic 5d moments in r²SCAN; another order or stacking of that metal may lie slightly lower) and hcp Tl.", "Another structure of this formula, one built by analogy with a form of Sc₅Ga₃, in space group P-1, lies 21 meV per atom below the crystal. That structure has a formation energy of −0.439 eV per atom and 28.8 Å³ per atom, and is listed with 16 atoms in its primitive cell. On its own mesh of k-points, that structure's gap is zero in r²SCAN.", "Formation energies here have false steps from one lanthanide to the next. The energy above the hull mostly cancels these steps. These calculations overstate the lanthanides' contraction.", "No lower state came from starting with parallel or opposed spins.", "Its lanthanide's own metal may have a lower magnetic order or stacking than we have counted, which could raise the energy above the hull slightly.", "In r²SCAN the crystal came out without moments, but a metal with much Dy can have a lower state with weak 5d moments, as the element has. Its formation energy, and any height above the hull, would then be slightly too high."]}, "run_times": {"relaxation_and_ground_state": ["The learned potential PET-OMat, first guess at the structure, which DFT may not use (16 atoms): 8 s on 4 vCPUs (AMD EPYC).", "Our DFT code, r²SCAN single point, 8 runs (16 atoms): from 16 s (75 k-points, light settings) to 55 s (75 k-points, spin-polarised, light settings) on 4 vCPUs (AMD EPYC), summing to 4.5 min.", "Our DFT code, r²SCAN single point, 3 runs (16 atoms, 75 k-points, spin-polarised, light settings): 18 to 24 s each on 16 vCPUs (AMD EPYC), summing to 64 s.", "Our DFT code, r²SCAN relaxation (16 atoms, 5×5×5 k-mesh, 6 steps): 17 s on 16 vCPUs (AMD EPYC).", "Our DFT code, r²SCAN single point with band energies (16 atoms, 5×5×5 k-mesh, bands at 61 k-points): 16 s on 16 vCPUs (AMD EPYC)."]}}